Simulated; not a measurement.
{"formula": "Rh5PtAl6", "space_group": "Cmmm", "property": "relaxed structure and formation energy", "method": {"name": "r²SCAN", "program": "dft", "known_error": "On alloys and other crystals with few anions or none in our tests, it missed measured formation enthalpies by 0.05 eV per atom and volumes by 1.5% on average. Its competing phases and elements may have used any of our builds. Put on one zero, their energies agreed within 0.13 meV per atom in nine of ten, but about one magnetic run in fifty ended in another state."}, "notes": ["A learned potential took the relaxation's first steps, and DFT finished it. No distortion of lower symmetry was looked for, except any that an order of spins or orbitals brings, so the crystal may be unstable against one.", "The values with spin–orbit coupling rest on a further run, with no atom moved. All the others leave it out.", "The hull is built from a list of measured and predicted phases of these elements, in the same method. Most of those were relaxed by a learned potential and then loosely by DFT, which in a few left the potential's cell as it was.", "In our tests the cohesive energies of 22 transition metals missed by 0.4 eV per atom on average, and a compound carries its elements' errors in proportion.", "The states at the Fermi level are averaged over about 0.1 eV.", "A label such as Rh1 counts that element's sites, in the structure's order.", "The formation energy is relative to fcc Rh, fcc Pt and fcc Al.", "Our list of phases has no other structure of this formula, so none was compared."], "values": {"formation_energy_eV_per_atom": -1.125, "energy_above_hull_meV_per_atom": 32, "cohesive_energy_eV_per_atom": 5.66, "band_gap_eV": 0.0, "states_at_fermi_level_per_eV_per_atom": 0.29, "unenhanced_sommerfeld_coefficient_mJ_per_K2_per_mol_of_atoms": 0.69, "density_g_per_cm3": 8.99, "volume_Å3_per_atom": 13.42, "magnetic_order": "none", "formation_energy_with_spin_orbit_eV_per_atom": -1.117, "band_gap_with_spin_orbit_eV": 0.0, "states_at_fermi_level_with_spin_orbit_per_eV_per_atom": 0.29, "dimensions_of_bonding": 3, "is_polar": false, "nearest_neighbours_Å": {"Rh–Al": 2.56, "Pt–Al": 2.62}, "neighbours": {"Rh1": "8 Al (4 at 2.57 and 4 at 2.60 Å) and 4 Rh at 2.92 Å", "Rh2": "8 Al (2 at 2.56, 2 at 2.57 and 4 at 2.58 Å) and 6 Rh (2 at 2.92, 2 at 2.94 and 2 at 3.13 Å)", "Rh3": "8 Al (2 at 2.60 and 6 at 2.61 Å), 2 Pt at 2.92 Å and 4 Rh (2 at 2.94 and 2 at 3.13 Å)", "Pt": "8 Al (4 at 2.62 and 4 at 2.63 Å) and 4 Rh at 2.92 Å", "Al1": "6 Rh (2 at 2.56, 2 at 2.57 and 2 at 2.61 Å), 2 Pt at 2.62 Å and 4 Al at 2.94 Å", "Al2": "7 Rh at 2.57 to 2.61 Å, 1 Pt at 2.63 Å and 4 Al (2 at 2.90 and 2 at 2.94 Å)"}, "lowest_mixture_of_other_formulas": [{"formula": "RhAl", "space_group": "Pm-3m", "share_of_atoms": 0.833, "formation_energy_eV_per_atom": -1.167, "structure_is_from": "the Materials Project"}, {"formula": "PtAl", "space_group": "P2_13", "share_of_atoms": 0.167, "formation_energy_eV_per_atom": -1.11, "structure_is_from": "the Materials Project"}], "energy_above_that_mixture_meV_per_atom": 32}, "structure": {"cell": {"a": 4.139, "b": 12.42, "c": 6.265}, "sites": [["Rh", "2a", 0, 0, 0], ["Rh", "4i", 0, 0.334, 0], ["Rh", "4j", 0, 0.3342, 0.5], ["Pt", "2d", 0, 0, 0.5], ["Al", "4l", 0, 0.5, 0.2432], ["Al", "8n", 0, 0.1684, 0.2466]], "relaxed_in": "r²SCAN", "before_relaxation": {"source": "a calculated one from the Alexandria database", "space_group": "Cmmm", "cell": {"a": 4.163, "b": 12.482, "c": 6.354}, "sites": [["Rh", "2a", 0, 0, 0], ["Rh", "4i", 0, 0.334, 0], ["Rh", "4j", 0, 0.3343, 0.5], ["Pt", "2d", 0, 0, 0.5], ["Al", "4l", 0, 0.5, 0.2432], ["Al", "8n", 0, 0.1685, 0.2466]]}}, "notes_on_the_results": {"notes": ["No lower state came from starting with parallel spins."]}, "run_times": {"relaxation_and_ground_state": ["The learned potential PET-MAD, first guess at the structure, which DFT may not use (12 atoms): 14 s on 4 vCPUs (AMD EPYC).", "r²SCAN single point, 5 runs (12 atoms): from 11 s (192 k-points, light settings) to 29 s (540 k-points) on 4 vCPUs (Intel Xeon), summing to 1.8 min.", "r²SCAN relaxation, 2 runs (12 atoms): 7 s (216 k-points, 8 steps) and 15 s (540 k-points, 6 steps) on 16 vCPUs (AMD EPYC).", "r²SCAN single point with band energies (12 atoms, 320 k-points, bands at 220 k-points): 8 s on 16 vCPUs (AMD EPYC).", "r²SCAN single point with density of states (12 atoms, 144 k-points, 1,152-point k-mesh for the density of states): 7 s on 16 vCPUs (AMD EPYC).", "r²SCAN+SOC single point with density of states (12 atoms, 144 k-points, 1,152-point k-mesh for the density of states): 19 s on 16 vCPUs (AMD EPYC).", "Together these used 23 vCPU-minutes."]}}